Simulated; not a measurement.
{"material": "amorphous La₀.₈Zr₀.₂O₀.₉₇N₀.₄₂ on GaN", "family": "amorphous insulators on GaN and silicon carbide", "design": {"channel": "GaN", "host": "La", "guest": "Zr", "share": 0.2, "nitrogen": 0.3}, "what": "one cell of amorphous La₀.₈Zr₀.₂O₀.₉₇N₀.₄₂", "formula": "La32Zr8N16O40", "method": "Quenched from the melt with the learned potential PET-MAD, which also gave the vibrations, and relaxed with its cell in r²SCAN (our DFT code). The gap with vibrations is from one snapshot, so its difference from the gap at rest is noisy. A gap is at Γ. It passes over one filled level for every 20 anions, and up to as many empty ones that are spread over fewer than ten atoms. The optical permittivity is from r²SCAN in VASP.", "check_against_measurements": {"summary": "Barriers for holes were compared with 18 photoemission values from three groups, mostly of simple oxides on GaN. A change of insulator within one group's values was 0.63 eV off, against 1.03 eV for predicting no change, but among the metal oxides alone it was hardly better than predicting no change. Barriers for electrons failed the same check (1.6 eV off, no better than no change), and oxynitrides, the interface's own dipole and the other properties are unchecked.", "properties": {"barrier for holes": {"bar": "missed, with an error in a change of 0.63 eV, where 0.5 was allowed and predicting no change gives 1.03", "least_change_taken_as_resolved": "0.65 eV"}}, "failed": {"barrier for electrons": "an error in a change of 1.63 eV, against a bar of 0.50 and 1.60 for predicting no change"}}, "known_limit": "Against 12 measured cases on GaN and SiC, ten of this method's conduction edges were within about 0.8 eV, as often high as low. MgO's was about 3 eV too low, and that of an oxide of Al and Ti 1.5 eV too high. So a change in the barrier for electrons between insulators was no better than predicting none.", "caveats": ["By our own rule, a cell is partly crystallised if its cations' strongest Bragg peak is over half a perfect crystal's. Glassy ones have 0.15 to 0.4 of it, and some lie between.", "The hybrid's gaps of these glasses can miss those of real films by about 2 eV either way. Silica's is 9.9 eV against a measured 8.9 (Afanas'ev and Stesmans, 2000), and MgO's barriers on GaN are 2.3 eV for holes and 0.1 for electrons, against a measured 1.2 and 2.8 (Supardan and colleagues, 2019)."], "quench_ps": 13.8, "partly_crystallised": false, "density_g_cm3": 5.783, "optical_permittivity_zz": 5.022, "gap_ev": {"r2scan": 2.468, "hse06": 3.216, "dielectric_dependent_pbe0": 3.588, "dielectric_dependent_pbe0_with_vibrations": 3.346}, "cations": {"La": {"anions_around": 5.875, "median_bond_angstrom": 2.465}, "Zr": {"anions_around": 5.375, "median_bond_angstrom": 2.118}}, "largest_force_left_ev_angstrom": 0.055, "structure_from_learned_potential": {"lattice_angstrom": [[12.007, 0.0, 0.0], [0.0, 12.007, 0.0], [0.0, 0.0, 12.007]], "sites_fractional": [["O", 0.471, 0.4008, 0.5809], ["La", 0.4022, 0.9832, 0.1268], ["O", 0.2611, 0.7876, 0.866], ["Zr", 0.0729, 0.8886, 0.2663], ["La", 0.3593, 0.2317, 0.9079], ["O", 0.4012, 0.9362, 0.5617], ["N", 0.0424, 0.0245, 0.883], ["La", 0.5793, 0.2952, 0.4393], ["N", 0.0471, 0.3308, 0.8663], ["O", 0.7526, 0.6371, 0.2194], ["N", 0.7013, 0.448, 0.4732], ["O", 0.6456, 0.6807, 0.5524], ["O", 0.8826, 0.0039, 0.5604], ["Zr", 0.0162, 0.5346, 0.531], ["La", 0.6309, 0.5077, 0.666], ["La", 0.2464, 0.0545, 0.4228], ["O", 0.0493, 0.2995, 0.1601], ["Zr", 0.8428, 0.3559, 0.4425], ["La", 0.4701, 0.7527, 0.612], ["Zr", 0.8772, 0.3331, 0.1282], ["N", 0.2598, 0.2543, 0.502], ["O", 0.1347, 0.7145, 0.2299], ["La", 0.0932, 0.2594, 0.6449], ["La", 0.4486, 0.7235, 0.9261], ["La", 0.5445, 0.9983, 0.4097], ["N", 0.9254, 0.4068, 0.5961], ["O", 0.8453, 0.875, 0.7529], ["O", 0.6402, 0.7377, 0.9876], ["N", 0.7457, 0.9632, 0.0425], ["N", 0.81, 0.2714, 0.2681], ["O", 0.958, 0.4624, 0.3687], ["O", 0.1805, 0.8631, 0.4048], ["La", 0.8908, 0.0862, 0.3774], ["La", 0.935, 0.9204, 0.0259], ["O", 0.5185, 0.1559, 0.5708], ["La", 0.9531, 0.7115, 0.7817], ["O", 0.8035, 0.5828, 0.8074], ["O", 0.4514, 0.664, 0.408], ["La", 0.1496, 0.1278, 0.1219], ["La", 0.4193, 0.2909, 0.1923], ["O", 0.0846, 0.5916, 0.6833], ["O", 0.5413, 0.1711, 0.2989], ["O", 0.2404, 0.5647, 0.9503], ["O", 0.4738, 0.6061, 0.7564], ["La", 0.6755, 0.2466, 0.9196], ["Zr", 0.9759, 0.0003, 0.711], ["N", 0.962, 0.6918, 0.4899], ["N", 0.0781, 0.0597, 0.3055], ["La", 0.1118, 0.3198, 0.348], ["La", 0.8788, 0.4044, 0.7795], ["La", 0.229, 0.9669, 0.8147], ["N", 0.5237, 0.2126, 0.0436], ["O", 0.573, 0.9667, 0.2091], ["La", 0.734, 0.1313, 0.6482], ["O", 0.118, 0.0685, 0.6426], ["La", 0.7075, 0.8343, 0.1863], ["La", 0.6796, 0.9003, 0.8698], ["O", 0.0756, 0.8543, 0.712], ["La", 0.1795, 0.7379, 0.0325], ["O", 0.7551, 0.2067, 0.4796], ["La", 0.3494, 0.5005, 0.4645], ["La", 0.6786, 0.1252, 0.1573], ["O", 0.481, 0.4346, 0.3264], ["N", 0.4886, 0.8726, 0.7939], ["La", 0.6257, 0.5843, 0.364], ["La", 0.1216, 0.4279, 0.0177], ["Zr", 0.3738, 0.26, 0.6258], ["La", 0.2725, 0.5407, 0.7602], ["La", 0.324, 0.7596, 0.2963], ["La", 0.7834, 0.5944, 0.0136], ["O", 0.3762, 0.9417, 0.3171], ["O", 0.1262, 0.9254, 0.1109], ["N", 0.9156, 0.8487, 0.2258], ["O", 0.3016, 0.6514, 0.5893], ["La", 0.9488, 0.6375, 0.269], ["O", 0.2698, 0.3066, 0.061], ["N", 0.8501, 0.195, 0.0234], ["La", 0.1423, 0.7658, 0.5603], ["N", 0.9021, 0.1652, 0.7484], ["N", 0.2856, 0.3447, 0.7436], ["O", 0.1606, 0.4895, 0.4486], ["O", 0.7546, 0.4071, 0.015], ["La", 0.7853, 0.8311, 0.5362], ["O", 0.692, 0.3382, 0.7485], ["O", 0.2882, 0.0685, 0.9785], ["O", 0.6331, 0.9508, 0.6005], ["O", 0.9589, 0.7312, 0.969], ["Zr", 0.4917, 0.012, 0.6934], ["O", 0.6155, 0.0867, 0.8011], ["O", 0.9475, 0.5052, 0.1069], ["Zr", 0.9706, 0.1796, 0.9003], ["O", 0.7258, 0.9246, 0.3783], ["O", 0.9918, 0.2377, 0.4583], ["N", 0.3615, 0.7906, 0.1059], ["O", 0.3619, 0.117, 0.74], ["O", 0.2926, 0.1512, 0.2425]]}, "structure_after_r2scan": {"lattice_angstrom": [[12.259, 0.232, -0.094], [0.232, 12.25, -0.365], [-0.094, -0.365, 11.564]], "sites_fractional": [["O", 0.4432, 0.3995, 0.5759], ["La", 0.4008, 0.9746, 0.1291], ["O", 0.2829, 0.7663, 0.8441], ["Zr", 0.0813, 0.88, 0.2618], ["La", 0.3469, 0.2255, 0.9175], ["O", 0.4073, 0.9379, 0.5651], ["N", 0.0367, 0.04, 0.9053], ["La", 0.5863, 0.3028, 0.4586], ["N", 0.0313, 0.3207, 0.8595], ["O", 0.765, 0.6562, 0.2297], ["N", 0.7082, 0.4527, 0.474], ["O", 0.6521, 0.6921, 0.5522], ["O", 0.8916, 0.9908, 0.5603], ["Zr", 0.0322, 0.5237, 0.5242], ["La", 0.6499, 0.5327, 0.6653], ["La", 0.2465, 0.0402, 0.4328], ["O", 0.0089, 0.2634, 0.0999], ["Zr", 0.8473, 0.3533, 0.4388], ["La", 0.4711, 0.7603, 0.6039], ["Zr", 0.8537, 0.3491, 0.1257], ["N", 0.237, 0.2397, 0.5107], ["O", 0.1412, 0.7069, 0.2185], ["La", 0.0851, 0.2428, 0.658], ["La", 0.4701, 0.7391, 0.9215], ["La", 0.5451, 0.0089, 0.4093], ["N", 0.9426, 0.4117, 0.5999], ["O", 0.8502, 0.8783, 0.7665], ["O", 0.6604, 0.7631, 0.9869], ["N", 0.7755, 0.9795, 0.0508], ["N", 0.8032, 0.2759, 0.2656], ["O", 0.9599, 0.4511, 0.3622], ["O", 0.184, 0.8552, 0.4091], ["La", 0.895, 0.0768, 0.3803], ["La", 0.9466, 0.9023, 0.0066], ["O", 0.5101, 0.1591, 0.5728], ["La", 0.947, 0.6962, 0.7607], ["O", 0.7973, 0.5787, 0.8019], ["O", 0.4666, 0.6609, 0.3978], ["La", 0.1436, 0.1106, 0.1158], ["La", 0.4068, 0.2784, 0.2123], ["O", 0.1077, 0.5901, 0.6771], ["O", 0.5441, 0.1747, 0.3112], ["O", 0.2244, 0.5501, 0.9439], ["O", 0.489, 0.6154, 0.7504], ["La", 0.6336, 0.3101, 0.9255], ["Zr", 0.9778, 0.9968, 0.7206], ["N", 0.9722, 0.6806, 0.4987], ["N", 0.079, 0.0498, 0.3053], ["La", 0.1175, 0.2965, 0.3507], ["La", 0.8694, 0.3938, 0.7732], ["La", 0.2363, 0.9557, 0.812], ["N", 0.5089, 0.2279, 0.0515], ["O", 0.5758, 0.9756, 0.1932], ["La", 0.7326, 0.1376, 0.6605], ["O", 0.1214, 0.0413, 0.6502], ["La", 0.7249, 0.8508, 0.1877], ["La", 0.6848, 0.9262, 0.8753], ["O", 0.0716, 0.8448, 0.7418], ["La", 0.1905, 0.7269, 0.0152], ["O", 0.7636, 0.2127, 0.4899], ["La", 0.3547, 0.5083, 0.4498], ["La", 0.6748, 0.1382, 0.1494], ["O", 0.4908, 0.4275, 0.3265], ["N", 0.491, 0.8931, 0.8076], ["La", 0.6333, 0.5725, 0.3457], ["La", 0.1108, 0.4172, 0.0135], ["Zr", 0.3619, 0.2615, 0.6266], ["La", 0.2871, 0.5431, 0.758], ["La", 0.33, 0.7535, 0.2932], ["La", 0.7906, 0.6108, 0.0141], ["O", 0.3845, 0.93, 0.321], ["O", 0.1273, 0.9102, 0.099], ["N", 0.9264, 0.8438, 0.2368], ["O", 0.3081, 0.6616, 0.5745], ["La", 0.9583, 0.6383, 0.2739], ["O", 0.2467, 0.2965, 0.0838], ["N", 0.7966, 0.2396, 0.9946], ["La", 0.143, 0.7638, 0.5705], ["N", 0.9064, 0.1575, 0.7451], ["N", 0.292, 0.3446, 0.7636], ["O", 0.1702, 0.4749, 0.4272], ["O", 0.7187, 0.4483, 0.0483], ["La", 0.782, 0.8381, 0.5348], ["O", 0.686, 0.3426, 0.7311], ["O", 0.2863, 0.0571, 0.9777], ["O", 0.6373, 0.9575, 0.6113], ["O", 0.9616, 0.71, 0.9545], ["Zr", 0.4915, 0.0238, 0.7021], ["O", 0.6052, 0.1078, 0.8109], ["O", 0.942, 0.499, 0.1034], ["Zr", 0.949, 0.1878, 0.9187], ["O", 0.7254, 0.9393, 0.3804], ["O", 0.9908, 0.2313, 0.4568], ["N", 0.366, 0.7826, 0.1007], ["O", 0.351, 0.1165, 0.7376], ["O", 0.2917, 0.1314, 0.2502]]}, "run_times": ["r²SCAN and HSE06 on the channel's crystal in our DFT code (4 atoms): 11 s on 16 vCPUs (Intel Xeon).", "melt, quench and vibrations of the glass with PET-MAD, 6 runs (96 atoms): 1,643 to 3,954 s each on 4 vCPUs (AMD EPYC).", "r²SCAN relaxation of the glass in our DFT code, 6 runs (96 atoms): 347 to 2,919 s each on 16 vCPUs (AMD EPYC, Intel Xeon).", "levels of the glass in our DFT code, once with HSE06 and twice with dielectric-dependent PBE0, 6 runs (96 atoms): 234 to 746 s each on 16 vCPUs (AMD EPYC, Intel Xeon).", "melt and quench of the insulator on the channel with PET-MAD, 10 runs (274 atoms): 564 to 1,805 s each on 16 vCPUs (AMD EPYC, Intel Xeon).", "r²SCAN relaxation of the stack in our DFT code, 10 runs (364 atoms): 614 to 1,422 s each on 16 vCPUs (AMD EPYC, Intel Xeon)."]}